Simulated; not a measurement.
{"series": "surface segregation, as the dopant changes (its sublattice: anion sites; crystal: GaAs; face: (001)-c(4×4)α; cover: none)", "what_changes": "the dopant", "about": "These values are gathered from the members' own records, and the series may have further members that aren't given here. A pair of members is compared in the methods that have both. The methods disagree on it if two put it in opposite orders, each by more than any stated margin, and it's otherwise too close to tell if one is within that margin. Signs are counted likewise. A percentage is null where the mean size is within the margin. Agreement between methods doesn't show that they're right.", "quantities": [{"quantity": "the segregation energy from a deep layer to the lowest site in the outermost layer of the atoms that it replaces, with any cover left in place, in eV", "methods_and_checks": ["Plane-wave PAW DFT on slabs in the DFT code, with no zero-point terms. The structures were relaxed with r²SCAN+rVV10, and any other method is a single point on those. This sort of step missed our check against measurements. Against 6 measured segregation enthalpies on Si(001) and Ge(001), r²SCAN+rVV10 was off by 0.29 eV on average (53% of their mean size), and too low in 4. On the same structures the error was 0.30 eV (53%) in HSE06-D3(BJ), 0.26 eV (47%) in rev-vdW-DF2, 0.28 eV (51%) in RPBE. Of 9 differences over 0.3 eV between those cases, r²SCAN+rVV10 had the right sign in 8, and was off by 0.39 eV (72%) on average. The references are all one laboratory's, from growth that may not have reached equilibrium, and no compound was checked. RPBE has no dispersion term, so can put a state that dispersion binds, as it does a large adsorbed molecule, far too high. The methods' agreement is therefore also counted without it. "], "members": [{"member": "C", "note": "Its own record lists a doubt. The program warned of one of its states in HSE06-D3(BJ).", "r²SCAN+rVV10": 0.28, "HSE06-D3(BJ)": 0.0, "rev-vdW-DF2": 0.6, "RPBE": 0.52}, {"member": "P", "r²SCAN+rVV10": 0.32, "HSE06-D3(BJ)": 0.3, "rev-vdW-DF2": 0.35, "RPBE": 0.35}, {"member": "Sb", "r²SCAN+rVV10": -0.72, "HSE06-D3(BJ)": -0.65, "rev-vdW-DF2": -0.67, "RPBE": -0.68}], "agreement": {"margin": 0.03, "all methods but RPBE": {"on_each_member's_sign": {"agree": 2, "disagree": 0, "too_close_to_tell": 1}, "on_each_pair's_order": {"agree": 2, "disagree": 1}}, "all methods": {"on_each_member's_sign": {"agree": 2, "disagree": 0, "too_close_to_tell": 1}, "on_each_pair's_order": {"agree": 2, "disagree": 1}}, "HSE06-D3(BJ) against r²SCAN+rVV10": {"on_each_member's_sign": {"agree": 2, "disagree": 0, "too_close_to_tell": 1}, "on_each_pair's_order": {"agree": 3, "disagree": 0}, "mean_difference": -0.0767, "mean_absolute_difference_as_percent_of_the_mean_size": 28.0, "mean_absolute_difference_in_changes_between_members_as_percent_of_their_mean_size": 33.7}, "rev-vdW-DF2 against r²SCAN+rVV10": {"on_each_member's_sign": {"agree": 3, "disagree": 0}, "on_each_pair's_order": {"agree": 2, "disagree": 1}, "mean_difference": 0.133, "mean_absolute_difference_as_percent_of_the_mean_size": 30.3, "mean_absolute_difference_in_changes_between_members_as_percent_of_their_mean_size": 27.9}, "RPBE against r²SCAN+rVV10": {"on_each_member's_sign": {"agree": 3, "disagree": 0}, "on_each_pair's_order": {"agree": 2, "disagree": 1}, "mean_difference": 0.103, "mean_absolute_difference_as_percent_of_the_mean_size": 23.5, "mean_absolute_difference_in_changes_between_members_as_percent_of_their_mean_size": 20.2}}}, {"quantity": "the segregation energy from a deep layer to the lowest site in the second outermost layer of the atoms that it replaces, with any cover left in place, in eV", "methods_and_checks": ["Plane-wave PAW DFT on slabs in the DFT code, with no zero-point terms. The structures were relaxed with r²SCAN+rVV10, and any other method is a single point on those. This sort of step missed our check against measurements. Against 6 measured segregation enthalpies on Si(001) and Ge(001), r²SCAN+rVV10 was off by 0.29 eV on average (53% of their mean size), and too low in 4. On the same structures the error was 0.30 eV (53%) in HSE06-D3(BJ), 0.26 eV (47%) in rev-vdW-DF2, 0.28 eV (51%) in RPBE. Of 9 differences over 0.3 eV between those cases, r²SCAN+rVV10 had the right sign in 8, and was off by 0.39 eV (72%) on average. The references are all one laboratory's, from growth that may not have reached equilibrium, and no compound was checked. RPBE has no dispersion term, so can put a state that dispersion binds, as it does a large adsorbed molecule, far too high. The methods' agreement is therefore also counted without it. "], "members": [{"member": "C", "note": "Its own record lists a doubt. The program warned of one of its states in HSE06-D3(BJ).", "r²SCAN+rVV10": -0.38, "HSE06-D3(BJ)": -0.63, "rev-vdW-DF2": -0.07, "RPBE": -0.15}, {"member": "P", "r²SCAN+rVV10": 0.04, "HSE06-D3(BJ)": 0.03, "rev-vdW-DF2": 0.06, "RPBE": 0.05}, {"member": "Sb", "r²SCAN+rVV10": -0.51, "HSE06-D3(BJ)": -0.47, "rev-vdW-DF2": -0.47, "RPBE": -0.47}], "agreement": {"margin": 0.03, "all methods but RPBE": {"on_each_member's_sign": {"agree": 2, "disagree": 0, "too_close_to_tell": 1}, "on_each_pair's_order": {"agree": 2, "disagree": 1}}, "all methods": {"on_each_member's_sign": {"agree": 2, "disagree": 0, "too_close_to_tell": 1}, "on_each_pair's_order": {"agree": 2, "disagree": 1}}, "HSE06-D3(BJ) against r²SCAN+rVV10": {"on_each_member's_sign": {"agree": 2, "disagree": 0, "too_close_to_tell": 1}, "on_each_pair's_order": {"agree": 2, "disagree": 1}, "mean_difference": -0.0733, "mean_absolute_difference_as_percent_of_the_mean_size": 32.3, "mean_absolute_difference_in_changes_between_members_as_percent_of_their_mean_size": 52.7}, "rev-vdW-DF2 against r²SCAN+rVV10": {"on_each_member's_sign": {"agree": 3, "disagree": 0}, "on_each_pair's_order": {"agree": 3, "disagree": 0}, "mean_difference": 0.123, "mean_absolute_difference_as_percent_of_the_mean_size": 39.8, "mean_absolute_difference_in_changes_between_members_as_percent_of_their_mean_size": 52.7}, "RPBE against r²SCAN+rVV10": {"on_each_member's_sign": {"agree": 3, "disagree": 0}, "on_each_pair's_order": {"agree": 3, "disagree": 0}, "mean_difference": 0.0933, "mean_absolute_difference_as_percent_of_the_mean_size": 30.1, "mean_absolute_difference_in_changes_between_members_as_percent_of_their_mean_size": 40.0}}}]}